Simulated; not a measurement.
{"formula": "VAsO4", "space_group": "Pnna", "property": "refractive index and optical absorption", "method": {"name": "r²SCAN by independent particles, moved to HSE06's gap, without excitons, local fields, phonons or spin–orbit coupling", "program": "dft", "known_error": "In our tests on 54 crystals with direct gaps over 1.2 eV, it missed the refractive index measured below the gap by 3% on average, while Abbe numbers were about a quarter too high, and absorption near the edge was often only half the measured."}, "notes": ["The onsets share the error of HSE06's gap. In our tests on 25 oxides of early transition metals to which it gave 2 to 4 eV, HSE06 missed the measured gap, mostly an edge of absorption, by 0.4 eV on average, and was usually too wide.", "Coordinates of k are in the reciprocal axes of the conventional cell.", "The remaining notes are on the crystal's structure and ground state.", "The gap in r²SCAN is typically 20 to 30% too narrow, by our tests."], "caution": "Some of these results are doubtful; see the notes after them.", "values": {"refractive_index_at_long_wavelengths": 2.4, "electronic_permittivity": 5.78, "refractive_index_at_589_nm": 2.56, "refractive_index_at_589_nm_by_polarisation": {"along a": 2.53, "along b": 2.51, "along c": 2.63}, "birefringence_at_long_wavelengths": 0.118, "birefringence_at_589_nm": 0.118, "abbe_number": null, "onset_of_direct_absorption_at_1_per_μm_eV": 2.93, "onset_above_band_gap_eV": 0.38, "onset_of_direct_absorption_at_10_per_μm_eV": 3.07, "direct_absorption_at_589_nm_per_μm": 0, "efficiency_of_an_ideal_solar_cell_0.5_μm_thick_by_direct_absorption_percent": 4.8}, "structure": {"cell": {"a": 5.363, "b": 11.199, "c": 4.777}, "sites": [["V", "4d", 0.1579, 0.25, 0.25], ["As", "4c", 0.25, 0, 0.6595], ["O", "8e", 0.0839, 0.0937, 0.4117], ["O", "8e", 0.154, 0.7029, 0.4995]], "relaxed_in": "r²SCAN", "starting_structure": "a guess, made by putting other elements into a known structure and scaling its cell"}, "ground_state": {"method": "r²SCAN", "program": "dft", "energy_above_hull_meV_per_atom": 44, "magnetic_order": "none"}, "notes_on_the_results": {"notes": ["Every transition is moved up by 0.90 eV, which makes the least direct gap 2.87 eV, as in HSE06. The band gap in HSE06 is 2.55 eV, and without phonons nothing is absorbed between the two.", "The transition across r²SCAN's least direct gap, at a point near k = (0.16, 0, 0.27), is forbidden or nearly so: its Kane energy 2|p|²/m is under 0.01 eV. The first transition at that point whose mean Kane energy is 1 eV or more lies 2.01 eV higher.", "The polarisations' onsets lie close together: their spread, from where one reaches 1 per μm to where all do, is 0.05 eV.", "Up to 10 eV, the mean ε₂, smoothed, has peaks of 8.0 at 4.9 eV and 6.4 at 7.1 eV.", "The mean index rises by 0.1513 from 656 to 486 nm, for an Abbe number of 10.3, which doesn't count, since with phonons the crystal would absorb some of that light across its indirect gap.", "Sunlight (AM1.5G) offers 5.6 mA/cm² above the band gap of 2.55 eV, of which a film 500 nm thick on a mirror, with no reflection at its front, absorbs 2.3 by direct transitions. With only the radiative loss of a perfect absorber with that gap, a film's efficiency would be 4.8%. With so indirect a gap a real film also absorbs with a phonon's help, as silicon does, and could be far more efficient."]}, "run_times": {"this_property": ["HSE06 single point with band energies (24 atoms, 36 k-points, bands at 6 k-points): 43 s on 16 vCPUs (AMD EPYC).", "r²SCAN single point with independent-particle optics, 2 runs (24 atoms, 60 k-points): 24 s (1 k-point for the optics, 53 empty bands) and 11 min (86 empty bands) on 4 vCPUs (AMD EPYC).", "Together these used 57 vCPU-minutes."]}}